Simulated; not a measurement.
{"formula": "Li2UHf2S6", "space_group": "C2/m", "property": "magnetic ground state among collinear orders", "method": {"name": "r²SCAN", "program": "dft", "known_error": "On compounds of Ce, Yb and the actinides in our tests, it told rightly whether a magnet has a net moment or is an antiferromagnet in 29 of 41, and gave moments to 30 of 43 that have no magnetic order. Its competing phases and elements may have used any of our builds. Put on one zero, their energies agreed within 0.13 meV per atom in nine of ten, but about one magnetic run in fifty ended in another state."}, "notes": ["The moments are spins alone, and a site's is that within a sphere whose radius is about 0.4 of its atom's shortest bond.", "The values with spin–orbit coupling rest on a further run, with no atom moved and the spins started along c. All the others leave it out. A small change in an actinide's spin doesn't show that the coupling matters little.", "A partly filled 5f shell has several states in r²SCAN, and a calculation can end in one that is up to 0.1 eV per atom above the lowest, with another gap and another ranking of the magnetic orders. In our tests, r²SCAN's volumes for metals with moments on uranium ran from 4% too small to 7% too large.", "The moments on uranium are the spins alone, without the orbital moment, which opposes the spin and is usually as large or larger. The real moments on uranium, and their order, may be quite different, and in many such metals they vanish.", "DFT can miss strong correlation in the 5f bands of uranium, so the real states at the Fermi level may be quite different.", "r²SCAN can give a metal moments that are too large, or that the real one lacks, and can choose the wrong order."], "caution": "Some of these results are doubtful; see the notes after them.", "structure": {"cell": {"a": 6.423, "b": 11.269, "c": 6.573, "beta": 109.31}, "sites": [["Li", "4g", 0, 0.1681, 0], ["U", "2c", 0, 0, 0.5], ["Hf", "4h", 0, 0.335, 0.5], ["S", "4i", 0.2716, 0, 0.2537], ["S", "8j", 0.2445, 0.3208, 0.2571]], "relaxed_in": "r²SCAN", "starting_structure": "a calculated one from the Alexandria database"}, "values": {"magnetic_order": "antiferromagnetic", "kind_of_order_is_decided_in_this_method": true, "net_moment_μB_per_formula_unit": 0.0, "site_moments_μB": {"U": [2.29, -2.29]}, "with_spin_orbit": {"sizes_of_spin_moments_μB": {"U": 2.15}}, "without_it_on_the_same_k_points": {"sizes_of_spin_moments_μB": {"U": 2.3}}, "list_of_orders_from_another_structure_or_filling": [{"order": "spins opposed in all of the U–U pairs at 6.45 Å, half at 6.51 Å and none at 6.54 Å", "energy_meV_per_magnetic_atom": -53}, {"order": "the ground state's order (spins opposed in all of the U–U pairs at 6.45 Å, half at 6.51 Å and all at 6.54 Å)", "energy_meV_per_magnetic_atom": -53}, {"order": "spins opposed in none of the U–U pairs at 6.45 Å, all at 6.51 Å and none at 6.54 Å", "energy_meV_per_magnetic_atom": -49}, {"order": "spins opposed in none of the U–U pairs at 6.45 Å, all at 6.51 Å and all at 6.54 Å", "energy_meV_per_magnetic_atom": -16.8}, {"order": "parallel spins", "energy_meV_per_magnetic_atom": 0}]}, "ground_state": {"method": "r²SCAN", "program": "dft", "energy_above_hull_meV_per_atom": 60}, "notes_on_the_results": {"notes": ["By their coarse meshes of k-points, the list's energies can be several meV off.", "Spins are opposed in all of the U–U pairs at 6.42 Å and in half at 6.49 Å. The spins form alternating (1 1 −1) layers, 4.8 Å apart. With its spins parallel, the net moment is 3.22 μB per formula unit, which counts the spin outside the spheres too.", "This is the lowest state found from seven collinear starts. The list's distances and energies, per U, are from rougher runs with fewer k-points, on the structure to which parallel spins first relaxed. With the two compared states relaxed and with the full k-points, this state lies 7.7 meV per U below parallel spins. The order that is lowest in the list has no final run to set against this one, so the pattern of the opposed spins is in doubt. The list leaves out further states, from −6.3 up.", "Parallel spins gain 57 meV per U by a distortion that changes the crystal's symmetry, to which an opposed order led, and the comparison allows for that. Much of that gain may come from another filling of the f orbitals, and not from the atoms' moves.", "The list is from before parallel spins gained 57 meV per U, so its differences hold much of that gain, and aren't couplings of the spins."]}}